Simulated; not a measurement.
{"material": "amorphous Fe₆₉Co₁₆Sc₁₅", "nominal_atomic_percent": {"Co": 16.0, "Fe": 69.0, "Sc": 15.0}, "how_its_cells_were_made": "The learned potential PET-OMat-S 1.0 cooled 4 melts of about 100 atoms (starting temperature 1600 to 1800 K) at 12 to 14 K/ps, with its pressure corrected to DFT's, to 45% of their starting temperature, and then to 300 K in a few ps. VASP, in r²SCAN at one k-point, with collinear spin from a ferromagnetic start, then relaxed each glass's atoms and volume at 0 K. So fast a quench leaves more disorder than a real glass has, and the composition may really crystallise or unmix.", "cell": "Number 4 of 4. One cell's values scatter about the glass's.", "atoms_in_the_cell": {"Co": 17, "Fe": 71, "Sc": 15}, "structure": {"method": "A learned potential's quench, relaxed in r²SCAN by VASP.", "cubic_cell_side_angstrom": 11.108, "positions_angstrom": {"Co": [[7.69, 4.62, 10.19], [9.44, 7.17, 7.71], [3.99, 9.61, 10.27], [7.97, 2.81, 0.63], [9.53, 8.32, 5.19], [2.89, 4.3, 7.36], [4.62, 10.26, 1.62], [1.11, 5.77, 10.91], [6.2, 2.61, 10.3], [6.06, 8.03, 2.85], [6.32, 9.45, 0.14], [4.02, 2.83, 11.07], [9.23, 10.34, 3.5], [1.93, 5.2, 2.71], [1.96, 7.39, 1.85], [6.74, 5.59, 3.12], [9.91, 6.02, 5.81]], "Fe": [[8.43, 2.31, 9.38], [10.38, 2.8, 8.34], [6.39, 1.1, 8.46], [8.43, 5.07, 1.38], [10.06, 3.76, 6.08], [2.26, 10.39, 3.37], [11.07, 6.92, 3.82], [3.21, 4.59, 4.69], [1.32, 10.05, 7.3], [2.42, 9.61, 1.07], [1.01, 5.35, 5.39], [4.44, 2.58, 8.46], [0.16, 8.7, 0.21], [2.47, 4.04, 9.77], [2.84, 6.21, 8.9], [5.2, 8.81, 6.16], [8.52, 1.09, 2.25], [4.83, 7.5, 9.79], [7.66, 8.73, 7.08], [10.14, 3.9, 10.6], [0.18, 9.1, 2.61], [10.84, 5.47, 1.75], [7.71, 0.34, 10.81], [2.34, 7.76, 10.55], [0.48, 8.12, 8.89], [9.87, 3.2, 2.08], [5.84, 2.07, 6.25], [5.9, 4.24, 1.22], [9.31, 2.32, 4.36], [2.84, 9.15, 5.59], [4.8, 6.63, 4.86], [5.07, 4.53, 6.44], [8.37, 10.99, 8.11], [8.25, 1.93, 6.81], [9.99, 1.56, 0.36], [2.1, 0.49, 5.52], [3.93, 8.66, 3.34], [2.98, 6.57, 6.46], [5.31, 3.46, 4.06], [3.05, 0.99, 1.77], [7.21, 1.13, 4.36], [4.34, 5.98, 2.64], [7.03, 10.17, 2.3], [0.38, 9.72, 4.99], [2.34, 7.12, 4.19], [3.58, 2.39, 6.07], [7.17, 9.29, 4.59], [3.17, 8.45, 8.08], [7.27, 6.73, 8.79], [8.87, 4.75, 8.05], [7.52, 3.31, 2.97], [9.55, 10.27, 1.08], [7.5, 3.81, 5.38], [2.59, 2.21, 3.82], [5.22, 6.88, 7.47], [0.41, 3.69, 3.73], [10.11, 9.39, 7.32], [5.96, 9.44, 8.7], [3.45, 5.54, 0.43], [3.71, 3.58, 2.19], [1.81, 10.01, 9.65], [9.26, 4.99, 3.77], [5.18, 0.44, 10.44], [1.3, 3.03, 5.89], [6.52, 10.86, 6.47], [4.28, 7.92, 1.03], [6.8, 3.61, 7.94], [2.85, 0.85, 10.54], [8.78, 10.71, 5.7], [0.8, 0.07, 0.64], [0.74, 7.68, 6.42]], "Sc": [[4.67, 0.1, 4.4], [10.76, 0.97, 6.35], [8.8, 7.74, 2.52], [5.13, 4.93, 9.47], [9.74, 6.48, 10.44], [8.52, 8.97, 9.78], [1.31, 3.03, 0.94], [1.76, 1.85, 8.33], [0.17, 0.91, 3.09], [10.57, 0.04, 9.45], [0.45, 5.27, 8.13], [7.38, 6.5, 5.65], [5.78, 1.56, 1.8], [3.97, 11.04, 7.63], [6.62, 6.77, 0.49]]}}, "density": {"method": "The volume that VASP's r²SCAN gave after the learned potential's quench.", "known_error": "Against 31 measured amorphous metals it was 3% high on average, and its root-mean-square error in a change was 9%.", "g_per_cm3": 6.83}}